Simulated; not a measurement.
{"formula": "Ca2Rh2Bi", "space_group": "C2/c", "property": "electric field gradients and quadrupole couplings", "method": {"name": "r²SCAN", "program": "dft", "known_error": "In our tests on 74 crystals, 83 quadrupole couplings of various elements lay typically 10% from the measured ones, and within 25% four times in five, though small ones can be far off."}, "notes": ["The gradients are for atoms at rest. Vzz is the tensor's principal value of largest size. A coupling is the size of eQVzz/h, for the isotope's tabulated quadrupole moment Q (Stone, IAEA, INDC(NDS)-0833, 2021, and for Bi arXiv:2503.19488). The gradients are calculated with harder PAW data than usual, which can change the gradients at elements other than Bi by about a tenth.", "Spin–orbit coupling is left out, which can move the gradients at and beside Bi. In our tests it moved some heavy elements' by next to nothing, and Bi's in Bi₂Se₃ by over half."], "caution": "Some of these results are doubtful; see the notes after them.", "structure": {"cell": {"a": 10.096, "b": 5.695, "c": 8.125, "beta": 103.6}, "sites": [["Ca", "8f", 0.148, 0.1505, 0.1483], ["Rh", "8f", 0.1383, 0.3586, 0.4993], ["Bi", "4e", 0, 0.6424, 0.25]], "relaxed_in": "r²SCAN", "starting_structure": "a calculated one from the Alexandria database"}, "values": {"sites": {"Ca": {"Vzz_1e21_V_per_m2": 2.55, "asymmetry": 0.92, "isotope": "43Ca", "quadrupole_coupling_size_MHz": 2.51, "highest_NQR_line_MHz": 0.49}, "Rh": {"Vzz_1e21_V_per_m2": -5.62, "asymmetry": 0.46}, "Bi": {"Vzz_1e21_V_per_m2": -13.6, "asymmetry": 0.99, "isotope": "209Bi", "quadrupole_coupling_size_MHz": 138, "highest_NQR_line_MHz": 21.1}}}, "ground_state": {"method": "r²SCAN", "program": "dft", "energy_above_hull_meV_per_atom": 65, "magnetic_order": "none"}, "notes_on_the_results": {"notes": ["By Löwdin's projections, Bi's p orbital along the axis of Vzz holds 1.16 electrons, and the two across it 1.19 each on average. These counts move charge from anions to cations, so they compare only between sites with like neighbours, and to about 0.03 electron. In our tests an imbalance of under 0.2 electron followed the gradient poorly.", "At Ca and Rh, a coarser mesh of k-points may change the gradient by up to a quarter, or by 0.04 × 10²¹ V/m² where it is small.", "Where the asymmetry is near 1, Vzz's sign and axis say little."]}, "run_times": {"this_property": ["r²SCAN single point with electric field gradients, 2 runs (10 atoms, 800 eV cutoff): 66 s (810 k-points) and 2.2 min (1,920 k-points) on 16 vCPUs (AMD EPYC).", "r²SCAN single point (10 atoms, 405 k-points): 16 s on 16 vCPUs (AMD EPYC).", "Together these used 58 vCPU-minutes."]}}